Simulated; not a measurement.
{"material": "amorphous SiO₂/largely crystalline HfO₂ with an oxide layer of 75% Ac and 25% Pb", "family": "dipole layers between amorphous silica and largely crystalline hafnia", "design": {"dopant": "Pb", "codopant": "Ac", "share": 75}, "added_cations_1e14_per_cm2": {"Ac": 5.44, "Pb": 1.81}, "method": "Learned potentials made this structure. NEP89 quenched the two films, and PET-MAD relaxed them, and then, with every mass set to 25 u, melted the middle of the stack at 5000 K, held it at 3200 K for 4.5 ps, cooled it to 1400 K in 9 ps and then to 100 K, and relaxed it. r²SCAN at 500 eV (PAW, Γ point, dipole correction) then relaxed it for up to 12 steps, towards 0.12 eV/Å. Atoms tagged 0 stayed where the potentials put them, and those tagged 2 moved as one body. The undoped stacks' and crystalline oxides' values were calculated beforehand in the DFT code, with the same PAW files. A threshold shift is the vacuum step of a blank, which is the same stack with a layer of HfO₂, less this stack's.", "check_against_measurements": "This method missed its check: for six elements, differences between mean shifts were 0.32 V off, where 0.25 was allowed and predicting no change gives 0.44. That supports a large change's direction, and not its size. The other quantities are unchecked. No measured shift was compared for Ac. No measured shift was compared for Pb.", "limits": "There is no silicon channel, gate metal or fixed charge, and the layer was put at the interface by hand. The potentials have no explicit long-range electrostatics. PET-MAD's energies favour large dipoles more than r²SCAN's do, so it probably exaggerates differences between layers. The slab's free faces can set its gap. The melt's height is fixed by an assumed volume for each oxide, which the added thickness mostly repeats.", "note": "This is one small glass. Its step scatters from glass to glass by 0.6 to 1.2 V, depending on the layer, so only the mean of many is a prediction. A state's shares are as the DFT code divides it among the atoms, and another division would give other shares.", "zero_of_the_shifts": "The blank only adds HfO₂ to HfO₂, which should shift nothing, yet its vacuum step lies 0.26 ± 0.05 V from that of the stack with no layer, for an unknown cause. So the zero of these shifts is unsure by about that much, and those from the blank were mostly more negative than the measured ones.", "threshold_shift_of_all_cells_V": {"mean": -0.815, "standard_error": 0.072, "cells": 127, "mean_from_the_stack_with_no_layer": -0.549}, "r2SCAN": {"vacuum_step_hafnia_less_silica_eV": -1.189, "slab_gap_eV": 3.622, "highest_filled_state_shares": {"Si": 0.01, "O": 0.86, "Hf": 0.02, "Ac": 0.02, "Pb": 0.09}, "lowest_empty_state_shares": {"Si": 0.0, "O": 0.43, "Hf": 0.54, "Ac": 0.03, "Pb": 0.0}, "threshold_shift_V": -0.411, "largest_force_left_eV_per_angstrom": 0.102, "dopants": {"Ac": {"effective_coordination_number": 5.77, "oxygen_bond_angstrom": 2.558, "share_of_its_oxygens_on_Si": 0.42, "share_of_its_oxygens_on_Hf": 0.54}, "Pb": {"effective_coordination_number": 2.93, "oxygen_bond_angstrom": 2.325, "share_of_its_oxygens_on_Si": 1.0, "share_of_its_oxygens_on_Hf": 0.0}}, "Si_O_Si_bridges": 43, "oxygens_on_one_Si": 10, "O_O_bonds": 0}, "structure_from_the_learned_potentials": {"cell_angstrom": [10.5, 10.5, 30.0], "elements": "Si Si Si Si O Si O O O O O O O O Si O Si O O O O Si Si O Si O Si Si O Si O Si O O Si O O Si Si O Si O O O Si O Si O O O O O O O O Si O O O Si O O O O O O Si O O O Si O O O O Hf Hf Hf O O Hf O Hf O Hf O O Hf O O Hf Hf O O Hf Hf O O Hf Hf O O O O Hf O O Hf O Hf O O Hf O O O O O O O Hf O O O O Hf Hf O O O O O Hf Hf O O O O O O O O Hf Hf O Ac O Pb O O Ac O Ac Ac O Pb O O Ac O O Ac O", "tags": "1011010101001010100110011001000000101001000111001101111100101101010111101222222221111221111221211111112211122121212122121112112122111222121222221111111111111111111", "positions_angstrom": [[3.457, 8.718, 12.098], [0.029, 0.477, 6.413], [3.218, 2.411, 11.828], [1.24, 1.042, 10.021], [0.359, 4.674, 5.773], [9.484, 3.639, 14.345], [9.82, 3.483, 7.796], [7.823, 1.266, 11.447], [0.684, 6.24, 7.983], [6.753, 9.396, 11.948], [0.181, 1.954, 5.761], [3.672, 9.9, 8.065], [10.497, 7.36, 10.32], [10.15, 7.222, 5.784], [4.305, 4.095, 9.634], [7.643, 7.976, 5.862], [10.333, 6.058, 9.328], [6.54, 6.491, 7.66], [8.519, 3.264, 5.493], [5.937, 0.001, 9.683], [3.824, 9.636, 13.38], [5.299, 6.483, 8.672], [2.772, 0.63, 7.463], [2.086, 3.592, 12.024], [7.202, 10.384, 10.772], [7.267, 3.893, 7.715], [9.726, 9.904, 8.934], [1.77, 4.837, 11.062], [4.418, 3.445, 8.164], [9.18, 8.419, 6.289], [9.658, 9.838, 5.613], [4.358, 3.107, 6.594], [4.987, 6.878, 5.582], [2.139, 1.494, 8.691], [9.013, 2.378, 11.267], [1.559, 10.446, 6.621], [5.563, 5.113, 13.246], [0.732, 6.16, 6.353], [6.57, 6.749, 6.072], [5.25, 7.988, 9.245], [3.713, 6.039, 6.244], [9.44, 8.628, 7.908], [3.912, 6.239, 7.848], [4.34, 2.903, 10.745], [4.668, 9.493, 9.357], [6.048, 7.416, 14.185], [8.556, 4.02, 8.67], [9.779, 0.637, 7.857], [3.75, 2.016, 13.258], [1.58, 6.123, 12.042], [2.232, 6.563, 5.852], [10.415, 1.84, 10.586], [5.447, 5.27, 9.751], [1.793, 8.65, 12.103], [8.373, 3.357, 10.133], [0.659, 7.495, 11.809], [7.074, 5.351, 5.422], [8.817, 5.601, 8.993], [9.325, 3.069, 12.732], [9.993, 3.36, 6.184], [0.399, 4.798, 10.215], [2.282, 1.149, 11.283], [3.708, 4.437, 5.896], [0.653, 10.04, 9.728], [3.584, 1.677, 6.505], [10.154, 7.544, 13.034], [7.146, 3.866, 6.09], [2.932, 4.906, 9.957], [3.754, 9.42, 10.684], [8.495, 9.858, 9.942], [4.766, 6.481, 13.647], [5.812, 2.971, 5.86], [0.484, 5.383, 20.961], [0.696, 6.649, 24.525], [7.7, 6.649, 24.518], [4.2, 0.03, 23.048], [5.949, 2.695, 24.148], [7.699, 0.032, 23.049], [5.949, 4.165, 22.756], [9.451, 6.694, 22.563], [9.448, 2.694, 24.155], [2.568, 1.468, 18.771], [2.436, 9.397, 20.261], [4.418, 2.761, 20.507], [0.582, 9.168, 17.143], [5.95, 6.693, 22.562], [9.45, 4.166, 22.764], [4.588, 4.22, 18.931], [5.958, 1.618, 16.294], [2.508, 4.324, 19.589], [7.624, 9.675, 18.834], [7.7, 5.28, 23.045], [7.695, 3.842, 24.576], [7.116, 8.613, 17.313], [0.699, 5.282, 23.051], [7.53, 2.677, 17.051], [2.907, 1.536, 15.864], [6.683, 4.326, 16.363], [9.274, 4.357, 20.004], [2.458, 2.246, 20.53], [7.767, 5.519, 20.934], [0.536, 3.792, 14.874], [2.446, 1.446, 22.566], [2.448, 9.418, 22.764], [9.502, 1.176, 20.327], [0.305, 2.746, 20.033], [2.245, 9.288, 18.295], [0.697, 0.032, 23.051], [5.951, 1.442, 22.565], [5.8, 6.904, 20.454], [2.445, 6.696, 22.567], [8.559, 1.046, 18.484], [4.199, 5.281, 23.047], [4.311, 5.44, 20.953], [4.201, 6.647, 24.521], [3.835, 7.814, 20.225], [9.448, 9.417, 22.759], [4.2, 3.84, 24.574], [3.807, 0.182, 20.934], [5.95, 9.414, 22.758], [6.269, 1.774, 20.403], [8.129, 2.744, 20.597], [5.905, 0.268, 19.104], [0.698, 1.4, 24.526], [7.439, 8.102, 20.211], [9.507, 7.488, 20.448], [2.449, 2.694, 24.151], [9.644, 9.134, 19.124], [7.698, 9.091, 24.576], [0.696, 9.092, 24.576], [0.861, 0.235, 20.889], [9.402, 6.242, 19.012], [2.376, 6.157, 20.53], [2.448, 7.945, 24.152], [4.2, 9.089, 24.575], [0.699, 3.842, 24.578], [10.164, 7.466, 16.493], [7.699, 1.4, 24.525], [1.099, 7.824, 20.475], [4.198, 1.398, 24.52], [2.449, 4.167, 22.762], [9.448, 1.445, 22.569], [5.949, 7.943, 24.148], [9.448, 7.944, 24.149], [1.738, 8.855, 15.51], [1.097, 2.701, 17.209], [8.871, 5.175, 14.399], [6.097, 9.699, 13.991], [3.644, 3.936, 17.235], [5.731, 5.914, 18.767], [4.245, 0.278, 17.363], [6.2, 2.988, 18.748], [1.813, 0.37, 14.186], [4.675, 3.498, 15.122], [0.36, 0.488, 16.471], [7.614, 6.153, 12.72], [9.041, 3.862, 18.064], [8.749, 2.626, 15.379], [7.954, 6.326, 16.942], [7.755, 0.216, 20.937], [4.147, 7.269, 12.316], [1.082, 6.529, 14.78], [3.572, 6.081, 14.66]]}, "structure_after_r2SCAN": {"cell_angstrom": [10.5, 10.5, 30.0], "elements": "Si Si Si Si O Si O O O O O O O O Si O Si O O O O Si Si O Si O Si Si O Si O Si O O Si O O Si Si O Si O O O Si O Si O O O O O O O O Si O O O Si O O O O O O Si O O O Si O O O O Hf Hf Hf O O Hf O Hf O Hf O O Hf O O Hf Hf O O Hf Hf O O Hf Hf O O O O Hf O O Hf O Hf O O Hf O O O O O O O Hf O O O O Hf Hf O O O O O Hf Hf O O O O O O O O Hf Hf O Ac O Pb O O Ac O Ac Ac O Pb O O Ac O O Ac O", "tags": "1011010101001010100110011001000000101001000111001101111100101101010111101222222221111221111221211111112211122121212122121112112122111222121222221111111111111111111", "positions_angstrom": [[3.471, 8.684, 12.062], [0.029, 0.477, 6.413], [3.207, 2.312, 11.743], [1.19, 1.019, 9.966], [0.359, 4.674, 5.773], [9.242, 3.597, 14.191], [9.82, 3.483, 7.796], [7.754, 1.221, 11.39], [0.684, 6.24, 7.983], [6.719, 9.313, 11.864], [0.181, 1.954, 5.761], [3.672, 9.9, 8.065], [10.519, 7.335, 10.278], [10.15, 7.222, 5.784], [4.308, 4.086, 9.635], [7.643, 7.976, 5.862], [10.341, 6.028, 9.328], [6.54, 6.491, 7.66], [8.519, 3.264, 5.493], [5.959, -0.01, 9.598], [3.794, 9.496, 13.417], [5.299, 6.483, 8.672], [2.772, 0.63, 7.463], [2.114, 3.534, 11.982], [7.174, 10.325, 10.73], [7.267, 3.893, 7.715], [9.726, 9.904, 8.934], [1.772, 4.794, 11.047], [4.418, 3.445, 8.164], [9.18, 8.419, 6.289], [9.658, 9.838, 5.613], [4.358, 3.107, 6.594], [4.987, 6.878, 5.582], [2.139, 1.494, 8.691], [8.935, 2.317, 11.184], [1.559, 10.446, 6.621], [5.403, 4.983, 12.95], [0.732, 6.16, 6.353], [6.57, 6.749, 6.072], [5.232, 7.986, 9.232], [3.713, 6.039, 6.244], [9.44, 8.628, 7.908], [3.912, 6.239, 7.848], [4.324, 2.84, 10.677], [4.672, 9.498, 9.351], [6.015, 7.196, 14.05], [8.556, 4.02, 8.67], [9.779, 0.637, 7.857], [3.755, 1.789, 13.105], [1.549, 6.071, 12.023], [2.232, 6.563, 5.852], [10.335, 1.775, 10.502], [5.452, 5.263, 9.743], [1.808, 8.606, 11.997], [8.307, 3.326, 10.087], [0.658, 7.461, 11.771], [7.074, 5.351, 5.422], [8.817, 5.601, 8.993], [9.244, 3.028, 12.605], [9.993, 3.36, 6.184], [0.4, 4.746, 10.188], [2.206, 1.106, 11.218], [3.708, 4.437, 5.896], [0.668, 9.998, 9.682], [3.584, 1.677, 6.505], [10.122, 7.544, 12.954], [7.146, 3.866, 6.09], [2.934, 4.894, 9.944], [3.796, 9.481, 10.698], [8.508, 9.833, 9.939], [4.686, 6.356, 13.457], [5.812, 2.971, 5.86], [0.035, 5.258, 20.609], [0.235, 6.512, 24.156], [7.238, 6.511, 24.149], [3.738, -0.107, 22.678], [5.487, 2.557, 23.779], [7.238, -0.106, 22.68], [5.488, 4.028, 22.386], [8.99, 6.556, 22.193], [8.987, 2.557, 23.786], [2.148, 1.268, 18.484], [2.004, 9.283, 19.926], [3.971, 2.632, 20.19], [0.18, 9.062, 16.821], [5.489, 6.555, 22.193], [8.988, 4.028, 22.395], [4.156, 4.093, 18.618], [5.656, 1.43, 15.953], [2.038, 4.168, 19.272], [7.164, 9.563, 18.464], [7.238, 5.142, 22.676], [7.234, 3.705, 24.206], [6.592, 8.617, 16.898], [0.238, 5.144, 22.682], [7.177, 2.511, 16.744], [2.542, 1.439, 15.595], [6.348, 4.16, 16.045], [8.826, 4.223, 19.664], [1.994, 2.142, 20.172], [7.273, 5.369, 20.58], [0.281, 3.812, 14.716], [1.984, 1.308, 22.196], [1.986, 9.281, 22.395], [9.054, 1.026, 19.961], [-0.153, 2.604, 19.72], [1.81, 9.153, 17.992], [0.236, -0.105, 22.682], [5.489, 1.305, 22.196], [5.353, 6.77, 20.076], [1.984, 6.559, 22.198], [8.132, 0.923, 18.103], [3.738, 5.143, 22.677], [3.861, 5.302, 20.586], [3.739, 6.51, 24.152], [3.382, 7.662, 19.876], [8.987, 9.279, 22.39], [3.738, 3.702, 24.204], [3.413, 0.013, 20.616], [5.488, 9.277, 22.389], [5.796, 1.639, 20.039], [7.676, 2.594, 20.235], [5.458, 0.128, 18.758], [0.237, 1.262, 24.157], [6.976, 7.969, 19.805], [9.068, 7.386, 20.075], [1.987, 2.556, 23.782], [9.202, 9.06, 18.806], [7.236, 8.953, 24.206], [0.234, 8.954, 24.207], [0.403, 0.084, 20.552], [8.945, 6.13, 18.674], [1.921, 6.034, 20.156], [1.986, 7.807, 23.783], [3.738, 8.952, 24.206], [0.238, 3.705, 24.209], [9.797, 7.369, 16.223], [7.238, 1.262, 24.155], [0.657, 7.695, 20.117], [3.737, 1.26, 24.151], [1.988, 4.029, 22.393], [8.987, 1.308, 22.199], [5.488, 7.805, 23.779], [8.986, 7.806, 23.779], [1.519, 8.718, 15.341], [0.688, 2.55, 16.898], [8.566, 5.094, 14.202], [6.111, 9.555, 13.975], [3.187, 3.893, 16.955], [5.288, 5.79, 18.397], [3.872, 0.006, 16.941], [5.754, 2.852, 18.401], [1.528, 0.179, 13.939], [4.344, 3.395, 14.884], [-0.049, 0.325, 16.027], [7.432, 6.0, 12.442], [8.636, 3.732, 17.757], [8.529, 2.528, 15.167], [7.488, 6.242, 16.544], [7.304, 0.076, 20.578], [4.157, 7.224, 12.137], [0.928, 6.368, 14.712], [3.482, 6.0, 14.46]]}, "run_times": ["melt and quench of 2 cells with the learned potential PET-MAD, 64 runs (163 atoms): 2,033 to 6,212 s each on 4 vCPUs (AMD EPYC, Intel Xeon).", "r²SCAN relaxation, 128 runs (163 atoms): 341 to 1,994 s each on 16 vCPUs (AMD EPYC, Intel Xeon).", "HSE06 single point, 4 runs (163 atoms): 802 to 1,280 s each on 16 vCPUs (AMD EPYC, Intel Xeon)."]}